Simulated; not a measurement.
{"formula": "Mg2ZnSeS2", "space_group": "Cmc2_1", "property": "surface energy and band edges", "of": {"face": "(1 1 0)", "termination": "MgZnSeS, with Mg2S2 at 2.01 Å beneath it as cut"}, "method": {"name": "r²SCAN on a slab, with HSE06 for the band edges that are marked so", "program": "dft", "known_error": "In our tests on ten faces, ionisation energies were on average 0.4 eV off in HSE06 and 0.8 in r²SCAN, and up to 1.1 and 1.7 too low (MgO), and seven faces' affinities 0.3 and 0.4 eV off on average, and up to 0.9 and 1.2; the surface energy is untested."}, "notes": ["The cut breaks 4.4 Mg–S (2.45 Å) and 4.4 Zn–Se (2.46 Å) bonds per nm², for the two new faces together.", "The slab is bare and stoichiometric. A learned potential (PET-OMat) chose its cut and starting positions, from which r²SCAN relaxed it, with its middle held. A reconstruction may have been missed.", "The remaining notes are on the crystal's structure and ground state.", "The gap in r²SCAN is typically 20 to 30% too narrow, by our tests."], "structure": {"cell": {"a": 11.991, "b": 6.971, "c": 6.532}, "sites": [["Mg", "8b", 0.1706, 0.1625, 0], ["Zn", "4a", 0, 0.3251, 0.4845], ["Se", "4a", 0, 0.3421, 0.8607], ["S", "8b", 0.163, 0.1692, 0.3759]], "relaxed_in": "r²SCAN", "starting_structure": "a calculated one from the Alexandria database", "slab": {"atoms": 36, "thickness_A": 18.1, "surface_cell": {"a": 6.53, "b": 6.94, "gamma": 90.0}}}, "values": {"surface_energy_J_per_m2": 0.5, "ionisation_energy_eV": 6.61, "electron_affinity_eV": 3.24, "ionisation_energy_hse06_eV": 6.98, "electron_affinity_hse06_eV": 3.17, "gap_at_face_eV": 3.38, "tensile_surface_stress_averaged_over_directions_N_per_m": 0.2, "outer_atoms_move_out_from_slab_middle_A": {"Zn": -0.43, "S": 0.06, "Mg": -0.37, "Se": 0.15}}, "ground_state": {"method": "r²SCAN", "program": "dft", "energy_above_hull_meV_per_atom": 36, "magnetic_order": "none"}, "run_times": {"this_property": ["The learned potential PET-OMat, first guess at the structure, which DFT may not use (12 atoms): 9 s on 4 vCPUs (Intel Xeon).", "The learned potential PET-OMat, screening and relaxations of candidate slabs, 3 runs (at most 128 atoms): from 31 s (1 face) to 3.8 min (12 faces) on 16 vCPUs (Intel Xeon), summing to 5.1 min.", "r²SCAN relaxation in a fixed cell, 3 runs (cell with vacuum, 4 steps): from 49 s (24 atoms, 9 k-points) to 92 s (36 atoms, 6 k-points) on 4 vCPUs (Intel Xeon), summing to 3.8 min.", "r²SCAN single point, 6 runs: from 13 s (12 atoms, 48 k-points) to 50 s (36 atoms, 8 k-points, cell with vacuum) on 4 vCPUs, summing to 2.8 min.", "r²SCAN relaxation in a fixed cell, 3 runs (cell with vacuum): from 22 s (36 atoms, 9 k-points, 4 steps) to 42 s (60 atoms, 6 k-points, 6 steps) on 16 vCPUs (AMD EPYC), summing to 87 s.", "r²SCAN single point, 4 runs (cell with vacuum): from 15 s (36 atoms, 12 k-points) to 29 s (60 atoms, 8 k-points) on 16 vCPUs (AMD EPYC), summing to 85 s.", "r²SCAN single point, 3 runs (4 k-points, cell with vacuum): from 19 s (24 atoms) to 34 s (36 atoms) on 4 vCPUs (AMD EPYC), summing to 73 s.", "r²SCAN single point with band energies, 3 runs (cell with vacuum): from 41 s (36 atoms, 12 k-points, bands at 16 k-points) to 69 s (60 atoms, 8 k-points, bands at 14 k-points) on 16 vCPUs (AMD EPYC), summing to 2.5 min.", "r²SCAN single point with band energies, 2 runs (12 atoms, bands at 1 k-point): 8 s (3×3×3 k-mesh) and 11 s (36 k-points) on 4 vCPUs (AMD EPYC).", "HSE06 single point (12 atoms, 3×3×3 k-mesh): 8 s on 16 vCPUs (AMD EPYC).", "HSE06 single point, 3 runs (4 k-points, cell with vacuum): from 18 s (24 atoms) to 52 s (36 atoms) on 16 vCPUs (AMD EPYC), summing to 94 s.", "Together these used 3.8 vCPU-hours.", "These runs were for 3 cuts of its faces together."]}}